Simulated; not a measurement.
{"film": "amorphous HfAl₂O₅", "guest": "Sn", "method": "Plane-wave PAW DFT in our DFT code, at Γ, in fixed periodic cells with one added atom of the guest. Many starts were proposed by a learned potential, and r²SCAN found every structure here, with a cutoff of 330 eV, coarse grids and a held total spin. Energies are single points at those structures, with a free spin and the program's search for lower electronic states, in r²SCAN, r²SCAN+rVV10 and PBEsol at 570 eV, and in HSE06 and DD-PBE0 at 510 eV. (The cutoffs are smooth, and the program's warnings quote their upper ends, 10% higher.) Another method may prefer another site, spin or path than r²SCAN's. DD-PBE0 is PBE0 with 1/ε∞ of exact exchange, here 0.3. A full shell with a wide gap was tested for a magnetic state only in r²SCAN. There is no spin–orbit coupling, and no thermal or zero-point term. A cell's highest filled and lowest empty Kohn–Sham levels are given where they lie at the guest, shifted for its images, which can put them outside the gap.", "cells": "The film is modelled by 6 periodic cells, with no surface, which were chosen from 8 for a low energy and a wide gap. First the learned potential PET-MAD-S 1.6 quenched them from the melt at a median rate of about 70 K/ps, with springs to keep hot anions from pairing. r²SCAN, in an earlier build of our DFT code, then aged each by keeping whichever of over 100 local disturbances lowered it, and r²SCAN+rVV10 relaxed it to zero stress. This record uses 2 of them.", "check_against_measurements": "We found no measured energy of solution or charge level to check these against. Ten ions' bonds in silica, two silicate glasses and As₂Se₃ were a mean of 3.7% from those in X-ray absorption, and mostly too long, which missed our mark of 3%. The measured ions have compensating charges nearby, which these lack, and six are in a glass of another composition.", "known_errors": "Cells scatter by a median 0.14 eV, and in 10 trials another seed's first search moved the stablest energy by a mean of 0.15 eV (each about 6% of a typical one), and at worst by 0.65 eV. In cells four times as large, 9 energies at charge +1 moved by a mean of 0.02 eV (about 1%), 16 at +2 by 0.10 eV (2%), and 10 at higher charges by 0.25 eV (5%), and at worst by 0.53 eV. About a tenth of charged sites have a potential that is centred away from the guest, and can be further off. VASP's r²SCAN, at the same structures, differed from 21 energies of solution by a mean of 0.04 eV (1.5%). A search twice as hard found a site over 0.1 eV lower for 16 of 81 charges, and ended that much higher for 3. Real films have rarer and deeper sites, and other defects, than a few small cells do, and their density may differ.", "film_alone": {"atoms_in_a_cell": {"Al": 28, "Hf": 14, "O": 70}, "density_g_per_cm3": 5.83, "r²SCAN_permittivity_at_Γ_as_a_median_of_three_cells": {"static": 13.56, "optical": 3.38}, "gap_at_Γ_eV": {"r²SCAN": 4.77, "r²SCAN+rVV10": 4.72, "PBEsol": 4.12, "HSE06": 5.89, "DD-PBE0": 7.15}}, "definitions": "An energy of solution is that of moving one atom from its own crystal (white (β) Sn, relaxed in each semilocal method on a dense mesh), or from the vacuum, to the lowest site found in a cell. Any electrons go to or from the middle of that method's gap. A real contact sets another Fermi level, and each eV higher adds the charge × 1 eV, so a negative energy needn't mean that the metal dissolves. A charge is the whole cell's, and needn't be the guest's oxidation state. Its images are corrected by Kumagai and Oba's scheme. Charges from 0 to +4 were tried. A learned potential relaxed over 100 starts in a cell, in its voids and its bonds, and at each charge r²SCAN relaxed the lowest few and some others. In cell 1 r²SCAN also started from low sites found there for In, Mo and Fe. In cell 2 r²SCAN also started from low sites found there for Ir, Ta and Ru. The guest replaces no atom, so a slow reaction with the film could end lower. A charge has values only if r²SCAN leaves no loose electron, hole or spin in the film in at least half of the cells, though the film's own bonds may take up or give a pair of electrons. A level under 0 or over the gap lies in a band. Two of the film's atoms count as bonded up to 0.33 Å over their covalent radii's sum, unless both are Si, Ge, B or P and they share two or more N, O or C neighbours. A bond is listed as broken or made only if their distance also changes by over 0.5 Å, and a metal's contacts with metals, Si or Ge aren't listed.", "stablest_charge_at_mid-gap": {"r²SCAN": "+2", "r²SCAN+rVV10": "+2", "PBEsol": "+2", "HSE06": "+2", "DD-PBE0": "+2"}, "its_mean_energy_of_solution_eV": {"from_its_crystal": {"r²SCAN+rVV10": 0.8, "PBEsol": 0.82}, "from_the_free_atom": {"r²SCAN+rVV10": -2.58, "PBEsol": -2.75, "HSE06": -2.25, "DD-PBE0": -2.43}}, "references'_moments_μB": {"the_free_atom": 2.0}, "mean_charge_levels_over_the_valence_edge_eV": {"r²SCAN": {"+4/+2": 1.42, "+2/0": 3.09}, "r²SCAN+rVV10": {"+4/+2": 1.4, "+2/0": 3.07}, "PBEsol": {"+4/+2": 1.03, "+2/0": 2.74}, "HSE06": {"+4/+2": 2.2, "+2/0": 3.91}, "DD-PBE0": {"+4/+2": 2.92, "+2/0": 4.63}}, "methods_agree_on": {"the_stablest_charge": true, "the_sign_from_its_crystal": true, "the_sign_from_the_free_atom": true}, "by_charge": {"0": {"mean_from_its_crystal_eV": {"r²SCAN": 2.49, "r²SCAN+rVV10": 2.21, "PBEsol": 2.17}, "mean_from_the_free_atom_eV": {"r²SCAN": -0.63, "r²SCAN+rVV10": -1.18, "PBEsol": -1.4, "HSE06": -0.31, "DD-PBE0": -0.32}, "r²SCAN_lowest_sites": {"cell 1": {"from_its_crystal_eV": 3.1, "film's_bonds_changed": {"broken": {"Al–O": 11, "Hf–O": 6}, "made": {"Al–O": 6, "Hf–O": 6}}, "neighbours_Å": "O 2.24, O 2.25, O 2.49, Hf 2.98, Hf 3.22", "guest's_Bader_charge_e": 0.28, "cell's_moment_μB": 0, "highest_filled_level": {"over_the_film's_valence_edge_eV": 2.35, "share_on_the_guest": 0.39}}, "cell 2": {"from_its_crystal_eV": 1.89, "film's_bonds_changed": {"broken": {"Al–O": 9, "Hf–O": 8}, "made": {"Al–O": 13, "Hf–O": 5}}, "neighbours_Å": "O 2.16, O 2.38, O 2.48, O 2.50, Hf 3.09", "guest's_Bader_charge_e": 0.51, "cell's_moment_μB": 0, "highest_filled_level": {"over_the_film's_valence_edge_eV": 2.72, "share_on_the_guest": 0.37}, "atoms_within_3.6_Å_of_the_guest_xyz": "O 0.21 -1.91 0.99; O -0.99 0.98 1.93; O -0.21 2.47 -0.10; O 0.63 -1.58 -1.83; Hf -2.12 2.07 0.63; Hf 1.83 -2.42 -0.28; O 1.28 -0.19 2.78; Hf 2.71 0.36 1.44; O -3.17 0.09 0.52; Al -0.47 2.70 -1.87; Al 1.44 3.01 -0.03; O -2.28 -1.56 -2.03; O 2.01 2.38 1.49; O -2.17 2.30 -1.50; Hf 0.79 -0.24 -3.43; Al -0.81 -2.68 -2.19; O -0.25 1.56 -3.23"}}}, "+1": {"mean_from_its_crystal_eV": {"r²SCAN": 2.09, "r²SCAN+rVV10": 1.8, "PBEsol": 1.83}, "mean_from_the_free_atom_eV": {"r²SCAN+rVV10": -1.59, "PBEsol": -1.73, "HSE06": -0.9, "DD-PBE0": -0.99}, "r²SCAN_lowest_sites": {"cell 1": {"from_its_crystal_eV": 2.83, "charge_correction_in_that_eV": 0.12, "film's_bonds_changed": {"broken": {"Al–O": 11, "Hf–O": 5}, "made": {"Al–O": 5, "Hf–O": 6}}, "neighbours_Å": "O 2.17, O 2.27, O 2.37, Hf 3.17", "guest's_Bader_charge_e": 0.82, "cell's_moment_μB": 1.0, "guest's_Hirshfeld_moment_μB": 0.39, "highest_filled_level": {"over_the_film's_valence_edge_eV": 1.83, "share_on_the_guest": 0.39}, "lowest_empty_level": {"over_the_film's_valence_edge_eV": 3.13, "share_on_the_guest": 0.38}}, "cell 2": {"charge_correction_in_that_eV": 0.06, "film's_bonds_changed": {"broken": {"Al–O": 9, "Hf–O": 8}, "made": {"Al–O": 13, "Hf–O": 5}}, "neighbours_Å": "O 2.11, O 2.18, O 2.40, O 2.59, Hf 3.02", "guest's_Bader_charge_e": 0.93, "cell's_moment_μB": 1.0, "guest's_Hirshfeld_moment_μB": 0.42, "highest_filled_level": {"over_the_film's_valence_edge_eV": 2.11, "share_on_the_guest": 0.4}, "lowest_empty_level": {"over_the_film's_valence_edge_eV": 3.3, "share_on_the_guest": 0.36}, "atoms_within_3.6_Å_of_the_guest_xyz": "O 0.12 -1.95 0.78; O -1.10 0.87 1.67; O -0.32 2.36 -0.30; O 0.51 -1.56 -2.00; O 1.17 -0.22 2.53; Hf 2.72 0.34 1.27; Hf 1.74 -2.49 -0.51; Hf -2.27 2.08 0.44; O -3.18 0.04 0.28; Al 1.32 2.96 -0.23; O 1.92 2.34 1.28; Al -0.58 2.65 -2.08; O -2.35 -1.56 -2.23"}}}, "+2": {"mean_from_its_crystal_eV": {"r²SCAN+rVV10": 0.8, "PBEsol": 0.82}, "mean_from_the_free_atom_eV": {"r²SCAN+rVV10": -2.58, "PBEsol": -2.75, "HSE06": -2.25, "DD-PBE0": -2.43}, "r²SCAN_lowest_sites": {"cell 1": {"from_its_crystal_eV": 1.43, "charge_correction_in_that_eV": 0.47, "film's_bonds_changed": {"broken": {"Al–O": 12, "Hf–O": 2}, "made": {"Al–O": 6, "Hf–O": 4}}, "neighbours_Å": "O 2.09, O 2.23, O 2.33, O 2.49, O 2.59", "guest's_Bader_charge_e": 1.46, "cell's_moment_μB": 0, "highest_filled_level": {"over_the_film's_valence_edge_eV": 1.07, "share_on_the_guest": 0.4}}, "cell 2": {"charge_correction_in_that_eV": 0.24, "film's_bonds_changed": {"broken": {"Al–O": 10, "Hf–O": 13}, "made": {"Al–O": 15, "Hf–O": 11}}, "neighbours_Å": "O 2.06, O 2.17, O 2.26", "guest's_Bader_charge_e": 1.45, "cell's_moment_μB": 0, "highest_filled_level": {"over_the_film's_valence_edge_eV": 0.1, "share_on_the_guest": 0.38}}}}, "+3": {"mean_from_its_crystal_eV": {"r²SCAN+rVV10": 1.99, "PBEsol": 2.06}, "mean_from_the_free_atom_eV": {"r²SCAN+rVV10": -1.4, "PBEsol": -1.51, "HSE06": -1.22, "DD-PBE0": -1.47}, "r²SCAN_lowest_sites": {"cell 1": {"from_its_crystal_eV": 2.27, "charge_correction_in_that_eV": 1.03, "film's_bonds_changed": {"broken": {"Al–O": 12, "Hf–O": 2}, "made": {"Al–O": 6, "Hf–O": 4}}, "neighbours_Å": "O 2.00, O 2.14, O 2.15, O 2.27, O 2.46", "guest's_Bader_charge_e": 1.96, "cell's_moment_μB": 1.0, "guest's_Hirshfeld_moment_μB": 0.43, "highest_filled_level": {"over_the_film's_valence_edge_eV": 0.84, "share_on_the_guest": 0.39}, "lowest_empty_level": {"over_the_film's_valence_edge_eV": 1.91, "share_on_the_guest": 0.4}, "atoms_within_3.6_Å_of_the_guest_xyz": "O 0.94 1.76 -0.23; O -1.30 0.98 1.39; O -1.78 0.38 -1.13; O 2.12 -0.72 -0.41; O -1.64 -1.78 0.45; Al 2.65 1.14 -0.17; Al -2.26 -0.65 1.90; Al -2.54 1.62 0.14; O 0.46 -1.38 -2.66; O -0.77 -0.90 2.90; Al -2.90 -1.10 -0.68; Al 2.02 -1.67 -1.88; Al -0.59 0.94 3.18; O 3.01 0.38 1.49; O -0.10 1.66 -2.95; Al -1.81 1.20 -2.74; Al 1.12 2.67 -1.99; O -3.51 0.05 0.64"}, "cell 2": {"charge_correction_in_that_eV": 0.67, "film's_bonds_changed": {"broken": {"Al–O": 11, "Hf–O": 13}, "made": {"Al–O": 15, "Hf–O": 11}}, "neighbours_Å": "O 2.07, O 2.10, O 2.11, O 2.15, O 2.59", "guest's_Bader_charge_e": 1.96, "cell's_moment_μB": 1.0, "guest's_Hirshfeld_moment_μB": 0.47, "highest_filled_level": {"over_the_film's_valence_edge_eV": 0.1, "share_on_the_guest": 0.4}, "lowest_empty_level": {"over_the_film's_valence_edge_eV": 1.33, "share_on_the_guest": 0.43}}}}, "+4": {"mean_from_its_crystal_eV": {"r²SCAN+rVV10": 2.72, "PBEsol": 2.89}, "mean_from_the_free_atom_eV": {"r²SCAN+rVV10": -0.67, "PBEsol": -0.68, "HSE06": -0.76, "DD-PBE0": -1.12}, "r²SCAN_lowest_sites": {"cell 1": {"charge_correction_in_that_eV": 1.81, "film's_bonds_changed": {"broken": {"Al–O": 11, "Hf–O": 2}, "made": {"Al–O": 7, "Hf–O": 5}}, "guest's_Bader_charge_e": 2.54, "cell's_moment_μB": 0, "lowest_empty_level": {"over_the_film's_valence_edge_eV": 2.43, "share_on_the_guest": 0.34}, "atoms_within_3.6_Å_of_the_guest_xyz": "O 0.96 1.73 -0.12; O 1.84 -0.83 -0.10; O -1.68 0.44 -1.05; O -1.12 0.98 1.46; O -1.36 -1.63 0.48; O 0.55 -1.30 -2.44; Al 2.69 1.27 0.01; Al -2.45 1.71 0.27; Al -2.81 -1.03 -0.55; Al -2.16 -0.50 2.09; Al 2.14 -1.66 -1.66; O -0.62 -0.85 3.01; O -0.01 1.71 -2.84; Al -1.72 1.27 -2.67; O -3.36 0.12 0.77; Al -0.38 0.97 3.29; O 3.13 0.40 1.55; Al 1.20 2.72 -1.89"}, "cell 2": {"charge_correction_in_that_eV": 1.75, "film's_bonds_changed": {"broken": {"Al–O": 2, "Hf–O": 4}, "made": {"Al–O": 2, "Hf–O": 3}}, "neighbours_Å": "O 1.97, O 2.00, O 2.03, O 2.07, O 2.26, O 2.28", "guest's_Bader_charge_e": 2.52, "cell's_moment_μB": 0, "lowest_empty_level": {"over_the_film's_valence_edge_eV": 3.13, "share_on_the_guest": 0.21}, "atoms_within_3.6_Å_of_the_guest_xyz": "O 1.61 0.94 0.63; O -1.52 0.27 1.28; O 1.30 -1.19 -1.00; O -0.84 0.64 -1.78; O 0.60 -1.13 1.87; O -1.52 -1.58 -0.64; Al 0.97 -0.55 -2.79; Al -2.48 -1.40 0.96; Hf 1.37 -2.63 0.62; O -1.39 2.74 0.05; Al -1.94 2.02 -1.49; O 2.02 0.84 -2.30; Al -2.07 1.93 1.46; Al -1.91 -1.00 -2.42; Hf 3.27 0.50 -0.68; Al -0.67 -0.73 3.30; Hf 2.45 0.05 2.45; O -0.35 -1.77 -3.11"}}}}, "doubts": ["Some of these results are doubtful; see the notes after them."], "notes_on_the_results": {"doubts": ["At charge 0 in cell 1, the film ends 0.92 eV lower in r²SCAN once the guest is taken out again, and that gain isn't counted.", "At charge +1 in cell 1, the charge may only just stay at the guest, as it didn't in the search's first look, which can have been at another site.", "At charge +1 in cell 1, the film ends 0.92 eV lower in r²SCAN once the guest is taken out again, and that gain isn't counted.", "At charge +2 in cell 1, the film ends 1.15 eV lower in r²SCAN once the guest is taken out again, and that gain isn't counted.", "At charge +3 in cell 1, the film ends 1.15 eV lower in r²SCAN once the guest is taken out again, and that gain isn't counted.", "At charge +4 in cell 1, the film ends 1.15 eV lower in r²SCAN once the guest is taken out again, and that gain isn't counted."]}, "run_times": ["the guest's starting places, by geometry alone, 2 runs: 5 to 6 s each on 4 vCPUs (AMD EPYC, AMD EPYC 9755).", "relaxations with a learned potential, and not DFT, 20 runs (113 atoms): 4 to 27 s each on one shared H100.", "relaxations at each charge, in r²SCAN at the searches' cutoff, in our DFT code (113 atoms): 128 s on one H200.", "relaxations at each charge, in r²SCAN at the searches' cutoff, in our DFT code, 12 runs (113 atoms): 166 to 1,312 s each on 4 vCPUs (AMD EPYC 9755).", "relaxations of the film with the guest taken out, in r²SCAN at the searches' cutoff, in our DFT code, 13 runs (112 atoms): 110 to 949 s each on 4 vCPUs (AMD EPYC 9755).", "single points in r²SCAN, with the search for lower states, in our DFT code, 13 runs (112 atoms): 88 to 537 s each on 8 vCPUs (AMD EPYC 9755).", "single points in r²SCAN, then r²SCAN+rVV10, then PBEsol, with the search for lower states, in our DFT code, 12 runs (112 to 113 atoms): 82 to 501 s each on 8 vCPUs (AMD EPYC, AMD EPYC 9755).", "single points in HSE06, then DD-PBE0, with the search for lower states, in our DFT code, 2 runs (112 atoms): 20 to 22 s each on one H200.", "single points in HSE06, then DD-PBE0, with the search for lower states, in our DFT code, 10 runs (113 atoms): 18 to 50 s each on one H100.", "relaxations at each charge, in r²SCAN at the searches' cutoff, in our DFT code (113 atoms): 126 s on one H100.", "the free atom in r²SCAN, in our DFT code (1 atoms): 185 s on 8 vCPUs (AMD EPYC).", "the free atom in r²SCAN+rVV10, in our DFT code (1 atoms): 380 s on 8 vCPUs (AMD EPYC).", "the free atom in PBEsol, in our DFT code (1 atoms): 100 s on 8 vCPUs (AMD EPYC).", "the free atom in HSE06, in our DFT code (1 atoms): 107 s on 8 vCPUs (AMD EPYC).", "the free atom in DD-PBE0, in our DFT code (1 atoms): 72 s on 8 vCPUs (AMD EPYC).", "the guest's own crystal, relaxed in r²SCAN, in our DFT code (4 atoms): 27 s on 8 vCPUs (AMD EPYC).", "the guest's own crystal, relaxed in r²SCAN+rVV10, in our DFT code (4 atoms): 42 s on 8 vCPUs (AMD EPYC).", "the guest's own crystal, relaxed in PBEsol, in our DFT code (4 atoms): 17 s on 8 vCPUs (AMD EPYC)."]}